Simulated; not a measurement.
{"formula": "BiB3O6", "space_group": "Pca2_1", "property": "vacancy", "of": {"defect": "Bi vacancy", "charge": 0}, "method": {"name": "r²SCAN supercell, relaxed in a fixed cell", "program": "dft", "known_error": "In 25 pure metals the vacancy's energy was 0.3 eV from the measured one on average and up to 1.1 eV off, and five vacancies other than O's in compounds with a gap were 0.2 to 1.1 eV too low; no alloy or metallic compound was checked, and of magnetic compounds only two oxides, whose O vacancies were 0.3 and 0.9 eV too high."}, "notes": ["It is in a supercell of 160 atoms that repeats every 8.9 Å.", "In the compound the chemical potential of Bi is at most its element's, and wherever it is lower, the vacancy costs less by as much.", "Only the neutral defect was calculated, though in a crystal with a gap a charged one may cost less.", "The values leave out spin–orbit coupling.", "The remaining notes are on the crystal's structure and ground state.", "With spin–orbit coupling a gap in r²SCAN is usually too narrow, so it needn't be nearer the real one than the gap without."], "caution": "Some of these results are doubtful; see the notes after them.", "structure": {"cell": {"a": 18.464, "b": 4.461, "c": 4.288}, "sites": [["Bi", "4a", 0.1622, 0.1548, 0], ["B", "4a", 0.0016, 0.8245, 0.0808], ["B", "4a", 0.0723, 0.6717, 0.5529], ["B", "4a", 0.2128, 0.634, 0.5298], ["O", "4a", 0.0181, 0.8722, 0.7263], ["O", "4a", 0.0602, 0.3617, 0.628], ["O", "4a", 0.0679, 0.7365, 0.2231], ["O", "4a", 0.1458, 0.7572, 0.6621], ["O", "4a", 0.2116, 0.3093, 0.5374], ["O", "4a", 0.2244, 0.7466, 0.2114]], "relaxed_in": "r²SCAN", "starting_structure": "a calculated one from the Materials Project"}, "values": {"formation_energy_with_its_atom_put_in_its_element_eV": 7.49, "the_same_with_no_atom_moved_eV": 9.22, "element_as": "rhombohedral Bi (space group R-3m)", "change_of_net_moment_muB": 1.0}, "ground_state": {"method": "r²SCAN", "program": "dft", "energy_above_hull_meV_per_atom": 0, "magnetic_order": "none"}, "notes_on_the_results": {"notes": ["Relaxing moves the nearest atoms: 7 O by between 0.37 Å inwards and 0.12 Å outwards. The distances that shorten by 0.4 Å or more, to under 3.6 Å, are 1 O–O from 2.57 to 1.33 Å, 1 Bi–O from 3.07 to 2.67 Å, 2 B–O from 2.94 to 2.44 Å, 1 O–O from 3.49 to 3.02 Å, 1 O–O from 3.68 to 3.18 Å and 1 O–O from 4.21 to 3.53 Å.", "The crystal's gap in r²SCAN is 4.51 eV, and the vacancy leaves 1.0 empty states in it, about 0.8 eV above the valence band, and 2.0 empty states in it, about 4.2 eV above the valence band.", "Many real oxides, nitrides and halides trap a hole on one or two anions beside a cation's vacancy, and a functional without exact exchange tends to spread it. So such a vacancy's empty levels may lie much deeper in the gap, and nothing here shows that it is a shallow acceptor.", "A learned potential (PET-OMat) gave DFT its first guess. It also pushed the atoms around this vacancy to look for other minima, and the lowest that it reached in that way led DFT to the form that counts. Such a search can miss a still lower one. Eight further starting structures for DFT had a new bond between two of the vacancy's anions, or one anion moved into the empty site. Those gave no clearly lower form. Also relaxed: the same site from a starting structure with bonded anions, 0.19 eV higher (its largest move is O's 0.60 Å and its shortest new contact is O–O at 1.49 Å); the same site from a starting structure with bonded anions, 0.22 eV higher (its largest move is O's 1.86 Å, its shortest new contact is O–O at 1.33 Å and its highest filled level lies about 0.4 eV above the valence band); the same site from a starting structure with an anion in the empty site, 0.33 eV higher (its largest move is O's 1.03 Å and its shortest new contact is O–O at 1.33 Å); the same site from a starting structure with an anion in the empty site, 0.59 eV higher; the same site from its first guess, 0.91 eV higher; the same site from a starting structure with an anion in the empty site, 2.04 eV higher.", "The remaining notes are on the crystal's structure and ground state.", "Without spin–orbit coupling, a wide gap in r²SCAN of an oxide of Bi is typically within about 10% of the measured edge of absorption."]}, "run_times": {"this_property": ["Choice of a supercell: 2 s on 16 vCPUs (AMD EPYC).", "The learned potential PET-OMat, relaxations of a supercell with a vacancy (159 atoms, 1 defect position): 2.5 min on 16 vCPUs (Intel Xeon).", "r²SCAN relaxation in a fixed cell, 21 runs (9 k-points): from 83 s (159 atoms, 10 steps) to 14 min (159 atoms, spin-polarised, 14 steps) on 16 vCPUs, summing to 1.7 h.", "r²SCAN single point, 27 runs: from 19 s (40 atoms, 72 k-points) to 4.3 min (159 atoms, 18 k-points, spin-polarised) on 16 vCPUs, summing to 64 min.", "r²SCAN single point (40 atoms, 36 k-points): 28 s on 4 vCPUs (Intel Xeon).", "Together these used 44 vCPU-hours.", "Its runs, timed or not, include those on the perfect crystal, but not any shared ones behind its element's energy."]}}